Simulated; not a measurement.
{"material": "amorphous SiO₂/largely crystalline HfO₂ with an oxide layer of 50% Ce and 50% W", "family": "dipole layers between amorphous silica and largely crystalline hafnia", "design": {"dopant": "Ce", "codopant": "W", "share": 50}, "added_cations_1e14_per_cm2": {"Ce": 3.63, "W": 3.63}, "method": "Learned potentials made this structure. NEP89 quenched the two films, and PET-MAD relaxed them, and then, with every mass set to 25 u, melted the middle of the stack at 5000 K, held it at 3200 K for 4.5 ps, cooled it to 1400 K in 9 ps and then to 100 K, and relaxed it. r²SCAN at 500 eV (PAW, Γ point, dipole correction) then relaxed it for up to 12 steps, towards 0.12 eV/Å. Atoms tagged 0 stayed where the potentials put them, and those tagged 2 moved as one body. The undoped stacks' and crystalline oxides' values were calculated beforehand in the DFT code, with the same PAW files. A threshold shift is the vacuum step of a blank, which is the same stack with a layer of HfO₂, less this stack's.", "check_against_measurements": "This method missed its check: for six elements, differences between mean shifts were 0.32 V off, where 0.25 was allowed and predicting no change gives 0.44. That supports a large change's direction, and not its size. The other quantities are unchecked. No measured shift was compared for Ce. No measured shift was compared for W.", "limits": "There is no silicon channel, gate metal or fixed charge, and the layer was put at the interface by hand. The potentials have no explicit long-range electrostatics. PET-MAD's energies favour large dipoles more than r²SCAN's do, so it probably exaggerates differences between layers. The slab's free faces can set its gap. The melt's height is fixed by an assumed volume for each oxide, which the added thickness mostly repeats.", "note": "This is one small glass. Its step scatters from glass to glass by 0.6 to 1.2 V, depending on the layer, so only the mean of many is a prediction. A state's shares are as the DFT code divides it among the atoms, and another division would give other shares.", "zero_of_the_shifts": "The blank only adds HfO₂ to HfO₂, which should shift nothing, yet its vacuum step lies 0.26 ± 0.05 V from that of the stack with no layer, for an unknown cause. So the zero of these shifts is unsure by about that much, and those from the blank were mostly more negative than the measured ones.", "threshold_shift_of_all_cells_V": {"mean": -0.465, "standard_error": 0.059, "cells": 124, "mean_from_the_stack_with_no_layer": -0.196}, "r2SCAN": {"vacuum_step_hafnia_less_silica_eV": -1.286, "slab_gap_eV": 1.28, "highest_filled_state_shares": {"O": 0.95, "Si": 0.0, "Hf": 0.05, "W": 0.0, "Ce": 0.0}, "lowest_empty_state_shares": {"O": 0.04, "Si": 0.0, "Hf": 0.0, "W": 0.0, "Ce": 0.96}, "threshold_shift_V": 0.02, "largest_force_left_eV_per_angstrom": 0.292, "dopants": {"Ce": {"effective_coordination_number": 3.88, "oxygen_bond_angstrom": 2.132, "share_of_its_oxygens_on_Si": 0.53, "share_of_its_oxygens_on_Hf": 0.41}, "W": {"effective_coordination_number": 4.84, "oxygen_bond_angstrom": 1.847, "share_of_its_oxygens_on_Si": 0.1, "share_of_its_oxygens_on_Hf": 0.65}}, "Si_O_Si_bridges": 42, "oxygens_on_one_Si": 12, "O_O_bonds": 0}, "structure_from_the_learned_potentials": {"cell_angstrom": [10.5, 10.5, 30.0], "elements": "O O Si O O O O O O Si Si O Si Si Si O O O Si O O O Si O O O Si Si O O Si O O O Si O Si O O Si O O O O O Si O Si O Si Si O O Si Si Si O O O O O Si O O O O Si Si O O O O Hf O O Hf Hf O O Hf O O O Hf O O O O O O O O O Hf O O O Hf Hf O O Hf O Hf O O Hf O Hf O Hf O O O Hf O Hf Hf O O O O O Hf Hf O Hf Hf Hf Hf O O O O O O Hf O O O O Hf O O O W Ce O O O O O O O O Ce W W O O Ce O W O O O O O O Ce O O", "tags": "0111101110000010111110111110000101101110001000100110001101101110110101012112212111112221121122221122211112222121211112222211211211111122112222221111111111111111111111111111", "positions_angstrom": [[4.499, 5.243, 8.002], [2.08, 2.577, 9.515], [7.613, 2.871, 12.876], [8.159, 7.132, 13.359], [3.745, 8.19, 12.224], [5.368, 9.921, 7.832], [7.532, 4.526, 13.097], [8.848, 2.488, 11.938], [10.494, 5.928, 10.202], [0.792, 3.009, 8.652], [7.914, 2.068, 6.378], [8.447, 5.785, 8.511], [2.76, 0.124, 5.638], [0.438, 2.083, 5.867], [9.018, 6.504, 9.814], [2.792, 8.955, 5.224], [1.733, 6.663, 11.926], [8.919, 8.121, 9.629], [0.702, 5.49, 11.612], [8.065, 6.019, 11.035], [0.587, 9.341, 10.236], [0.823, 3.657, 5.483], [5.161, 7.437, 11.828], [5.886, 1.26, 9.822], [8.948, 9.205, 12.013], [1.937, 4.778, 17.168], [2.653, 3.461, 10.753], [3.788, 9.513, 8.025], [1.086, 4.467, 7.933], [6.609, 2.054, 5.373], [2.963, 7.455, 6.055], [5.117, 6.521, 10.475], [4.731, 3.863, 5.748], [6.259, 2.409, 12.133], [4.703, 5.19, 9.625], [4.02, 1.155, 5.219], [2.247, 7.81, 12.938], [4.053, 6.439, 15.88], [6.432, 8.444, 11.628], [8.201, 5.135, 7.054], [9.337, 1.757, 5.625], [6.716, 5.608, 6.485], [1.423, 4.023, 11.644], [8.079, 3.522, 7.082], [2.84, 0.066, 7.257], [6.01, 0.874, 8.247], [5.662, 3.918, 10.01], [5.057, 2.26, 5.905], [9.622, 5.495, 6.284], [9.744, 1.758, 10.796], [5.416, 2.497, 10.772], [3.342, 8.028, 7.532], [1.396, 0.926, 5.177], [5.08, 5.308, 6.472], [2.429, 10.126, 15.981], [8.47, 5.765, 12.578], [7.493, 1.018, 7.568], [9.019, 0.437, 10.138], [5.482, 6.843, 13.325], [1.676, 6.366, 6.072], [3.249, 4.829, 10.183], [7.654, 8.57, 12.734], [9.991, 2.874, 9.612], [4.261, 6.503, 5.674], [3.483, 9.676, 9.602], [3.968, 2.492, 18.655], [0.707, 5.04, 6.421], [9.499, 9.401, 10.482], [0.707, 1.94, 7.449], [4.237, 4.396, 13.2], [5.08, 1.998, 7.518], [4.32, 3.178, 15.842], [9.095, 4.637, 23.284], [1.765, 9.058, 16.974], [0.378, 4.603, 19.268], [3.844, 2.05, 24.389], [7.344, 2.051, 24.391], [9.08, 10.211, 21.164], [5.592, 6.0, 24.764], [1.957, 8.798, 19.189], [2.132, 4.871, 21.045], [3.352, 0.679, 16.857], [3.83, 10.04, 19.216], [0.319, 6.285, 20.664], [0.34, 8.774, 23.008], [9.096, 3.195, 24.813], [3.843, 8.773, 23.005], [10.243, 3.087, 15.468], [7.79, 7.748, 18.254], [3.847, 6.051, 22.806], [5.476, 2.033, 20.652], [7.676, 4.462, 16.23], [7.338, 8.772, 23.006], [9.088, 9.886, 23.291], [7.341, 6.053, 22.806], [9.089, 0.751, 24.763], [2.07, 7.473, 20.791], [7.404, 1.152, 20.743], [5.591, 9.89, 23.294], [7.348, 3.523, 22.997], [2.092, 3.193, 24.807], [0.438, 0.842, 20.738], [6.646, 6.866, 15.936], [5.546, 3.814, 19.449], [5.638, 10.107, 21.136], [0.344, 6.054, 22.804], [5.596, 4.639, 23.282], [5.592, 0.754, 24.77], [0.34, 7.296, 24.394], [0.286, 10.079, 19.174], [3.842, 7.297, 24.394], [5.076, 7.424, 19.827], [9.087, 8.441, 24.818], [5.313, 4.844, 21.152], [7.747, 2.417, 16.337], [9.448, 2.127, 20.456], [3.769, 0.96, 20.674], [0.342, 2.05, 24.388], [2.091, 5.998, 24.76], [3.846, 3.522, 22.996], [2.092, 0.751, 24.761], [0.339, 0.802, 22.804], [9.183, 2.892, 17.894], [9.131, 8.766, 19.48], [7.338, 7.297, 24.395], [6.146, 5.328, 18.127], [2.175, 3.76, 18.976], [2.091, 9.885, 23.289], [3.73, 6.193, 20.778], [4.706, 6.646, 17.724], [9.345, 4.752, 21.164], [2.06, 2.12, 20.423], [2.107, 10.108, 21.132], [0.271, 7.538, 18.891], [3.849, 0.802, 22.806], [2.091, 8.44, 24.816], [5.699, 9.191, 19.26], [1.572, 9.261, 12.786], [7.339, 0.803, 22.807], [0.344, 3.523, 22.994], [5.589, 8.444, 24.823], [2.095, 4.637, 23.282], [9.092, 6.0, 24.762], [5.594, 3.197, 24.809], [1.259, 0.676, 15.46], [0.164, 1.774, 16.485], [5.354, 4.969, 14.508], [6.297, 2.589, 17.81], [7.428, 3.233, 20.05], [8.508, 5.326, 18.709], [2.86, 7.21, 18.291], [10.026, 5.378, 12.733], [9.52, 6.51, 16.411], [7.434, 10.3, 19.216], [1.971, 7.228, 14.424], [5.39, 8.638, 15.087], [7.924, 6.175, 17.065], [4.707, 1.891, 16.926], [0.638, 1.311, 11.47], [3.83, 5.003, 19.062], [1.548, 6.608, 16.42], [5.988, 0.907, 16.11], [9.119, 3.846, 19.52], [7.568, 2.326, 14.373], [5.242, 8.614, 17.344], [9.275, 7.52, 20.926], [7.038, 9.376, 13.995], [3.818, 2.389, 11.236], [1.227, 2.207, 17.881], [2.184, 10.385, 11.111], [9.12, 0.829, 16.532], [3.469, 9.601, 14.881]]}, "structure_after_r2SCAN": {"cell_angstrom": [10.5, 10.5, 30.0], "elements": "O O Si O O O O O O Si Si O Si Si Si O O O Si O O O Si O O O Si Si O O Si O O O Si O Si O O Si O O O O O Si O Si O Si Si O O Si Si Si O O O O O Si O O O O Si Si O O O O Hf O O Hf Hf O O Hf O O O Hf O O O O O O O O O Hf O O O Hf Hf O O Hf O Hf O O Hf O Hf O Hf O O O Hf O Hf Hf O O O O O Hf Hf O Hf Hf Hf Hf O O O O O O Hf O O O O Hf O O O W Ce O O O O O O O O Ce W W O O Ce O W O O O O O O Ce O O", "tags": "0111101110000010111110111110000101101110001000100110001101101110110101012112212111112221121122221122211112222121211112222211211211111122112222221111111111111111111111111111", "positions_angstrom": [[4.499, 5.243, 8.002], [2.113, 2.629, 9.485], [7.688, 2.801, 12.848], [8.092, 7.097, 13.376], [3.82, 8.026, 12.064], [5.368, 9.921, 7.832], [7.518, 4.447, 13.082], [8.772, 2.367, 11.769], [10.503, 5.907, 10.248], [0.792, 3.009, 8.652], [7.914, 2.068, 6.378], [8.447, 5.785, 8.511], [2.76, 0.124, 5.638], [0.438, 2.083, 5.867], [9.046, 6.477, 9.807], [2.792, 8.955, 5.224], [1.699, 6.566, 12.093], [9.009, 8.079, 9.535], [0.677, 5.432, 11.661], [8.069, 6.05, 11.043], [0.744, 9.197, 10.269], [0.823, 3.657, 5.483], [5.261, 7.342, 11.707], [5.954, 1.246, 9.844], [9.116, 9.052, 11.922], [3.033, 4.469, 17.152], [2.667, 3.443, 10.776], [3.788, 9.513, 8.025], [1.086, 4.467, 7.933], [6.609, 2.054, 5.373], [2.963, 7.455, 6.055], [5.256, 6.516, 10.308], [4.731, 3.863, 5.748], [6.201, 2.433, 12.249], [4.739, 5.152, 9.601], [4.02, 1.155, 5.219], [2.492, 7.615, 13.03], [4.956, 6.169, 15.844], [6.489, 8.421, 11.615], [8.201, 5.135, 7.054], [9.337, 1.757, 5.625], [6.716, 5.608, 6.485], [1.36, 3.961, 11.589], [8.079, 3.522, 7.082], [2.84, 0.066, 7.257], [6.01, 0.874, 8.247], [5.695, 3.886, 10.043], [5.057, 2.26, 5.905], [9.622, 5.495, 6.284], [9.808, 1.66, 10.736], [5.438, 2.461, 10.796], [3.342, 8.028, 7.532], [1.396, 0.926, 5.177], [5.08, 5.308, 6.472], [3.28, 9.792, 16.018], [8.421, 5.714, 12.584], [7.493, 1.018, 7.568], [9.152, 0.32, 10.04], [5.545, 6.495, 13.07], [1.676, 6.366, 6.072], [3.321, 4.824, 10.276], [7.777, 8.551, 12.622], [10.001, 2.824, 9.598], [4.261, 6.503, 5.674], [3.496, 9.717, 9.605], [4.99, 2.154, 18.573], [0.707, 5.04, 6.421], [9.653, 9.307, 10.396], [0.707, 1.94, 7.449], [3.585, 4.184, 13.109], [5.08, 1.998, 7.518], [5.187, 2.65, 15.601], [10.186, 4.205, 23.283], [2.681, 8.702, 17.029], [1.428, 4.226, 19.234], [4.934, 1.618, 24.388], [8.434, 1.619, 24.39], [10.149, 9.817, 21.165], [6.683, 5.567, 24.763], [3.055, 8.45, 19.236], [3.209, 4.451, 21.031], [4.259, 0.291, 16.886], [4.894, 9.614, 19.227], [1.398, 5.899, 20.674], [1.43, 8.342, 23.007], [10.187, 2.763, 24.812], [4.934, 8.341, 23.004], [11.535, 2.96, 15.394], [8.612, 7.494, 18.504], [4.938, 5.619, 22.805], [6.53, 1.624, 20.583], [8.874, 4.232, 16.216], [8.428, 8.34, 23.005], [10.179, 9.454, 23.29], [8.432, 5.621, 22.805], [10.18, 0.319, 24.762], [3.147, 7.062, 20.792], [8.47, 0.762, 20.727], [6.682, 9.457, 23.293], [8.438, 3.091, 22.996], [3.183, 2.76, 24.806], [1.52, 0.471, 20.738], [7.56, 6.604, 16.122], [6.576, 3.408, 19.41], [6.748, 9.673, 21.102], [1.434, 5.621, 22.803], [6.687, 4.207, 23.281], [6.683, 0.322, 24.769], [1.431, 6.864, 24.393], [1.366, 9.69, 19.211], [4.932, 6.865, 24.393], [6.057, 7.027, 19.777], [10.178, 8.009, 24.817], [6.383, 4.418, 21.13], [8.622, 2.206, 16.18], [10.528, 1.742, 20.368], [4.867, 0.494, 20.679], [1.432, 1.618, 24.387], [3.182, 5.565, 24.759], [4.936, 3.089, 22.995], [3.182, 0.318, 24.76], [1.43, 0.37, 22.804], [10.229, 2.592, 17.791], [10.189, 8.376, 19.539], [8.429, 6.865, 24.394], [7.195, 4.987, 18.14], [3.224, 3.379, 18.967], [3.182, 9.452, 23.288], [4.814, 5.78, 20.793], [5.672, 6.245, 17.71], [10.404, 4.325, 21.152], [3.166, 1.692, 20.391], [3.174, 9.695, 21.147], [1.317, 7.146, 18.913], [4.94, 0.37, 22.806], [3.182, 8.008, 24.816], [6.873, 8.738, 19.186], [1.794, 9.073, 13.034], [8.43, 0.371, 22.806], [1.434, 3.09, 22.993], [6.679, 8.012, 24.822], [3.186, 4.204, 23.281], [10.183, 5.567, 24.761], [6.685, 2.765, 24.808], [2.138, 0.356, 15.521], [1.107, 1.614, 16.448], [5.001, 4.617, 14.139], [7.218, 2.389, 17.604], [8.471, 2.82, 19.92], [9.547, 5.012, 18.755], [3.837, 6.839, 18.26], [9.968, 5.307, 12.752], [10.418, 6.431, 16.576], [8.517, 10.026, 19.182], [2.655, 6.913, 14.482], [6.131, 8.187, 15.11], [8.844, 5.825, 17.124], [5.618, 1.498, 16.839], [0.682, 1.214, 11.446], [4.883, 4.645, 19.039], [2.34, 6.328, 16.6], [6.888, 0.452, 16.169], [10.163, 3.484, 19.491], [7.988, 2.246, 14.318], [6.122, 8.251, 17.341], [10.375, 7.129, 20.981], [7.289, 9.42, 13.886], [3.837, 2.322, 11.192], [2.218, 1.907, 17.859], [2.268, 10.216, 11.275], [9.995, 0.732, 16.203], [4.259, 9.222, 14.881]]}, "run_times": ["melt and quench of 2 cells with the learned potential PET-MAD, 64 runs (172 atoms): 3,196 to 5,453 s each on 4 vCPUs (AMD EPYC).", "r²SCAN relaxation, 128 runs (172 atoms): 432 to 8,788 s each on 16 vCPUs (AMD EPYC, Intel Xeon).", "HSE06 single point, 4 runs (172 atoms): 599 to 1,943 s each on 16 vCPUs (AMD EPYC, Intel Xeon)."]}